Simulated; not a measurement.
{"formula": "NiCO3", "space_group": "R-3c", "property": "the elastic constants, and the bulk, shear and Young's moduli", "method": {"name": "small strains, starting from the crystal as relaxed in revPBE", "program": "our DFT code", "run_in": "revPBE", "as_run": ["Our DFT code strained the relaxed crystal, in revPBE."], "by_quantity": ["bulk modulus: revPBE, Hill's mean"], "in_general": "The cell is strained slightly along each independent direction, its atoms are relaxed, and the elastic constants are read from the stresses, in the ground state's own method and magnetic order. The moduli are Hill's means for a dense polycrystal at 0 K. They say how a perfect crystal gives at first, and nothing of when it yields or breaks. Our DFT code, VASP or ABINIT gives the forces and stresses, and our own scripts fit the constants to them. Outside our DFT code they also relax the atoms, and they correct VASP's stress for its cutoff."}, "notes": ["Our DFT code strained the relaxed crystal, in revPBE."], "structure": {"cell": {"a": 4.673, "c": 15.151}, "sites": [["Ni", "6b", 0, 0, 0], ["C", "6a", 0, 0, 0.25], ["O", "18e", 0.2777, 0, 0.25]], "relaxed_in": "revPBE", "starting_structure": "a measured one from the Crystallography Open Database"}, "values": {"bulk_modulus_in_GPa": 110, "shear_modulus_in_GPa": 60, "Young's_modulus_in_GPa": 153}, "notes_on_the_results": {"notes": ["Elastic constants in GPa (atoms relaxed under strains of about 1%, x along a and y in the plane of a and b): C₁₁ = 239, C₁₂ = 81.4, C₁₃ = 60.9, C₃₃ = 142, C₄₄ = 48.9, C₁₄ = 11.4.", "A polycrystal, by Hill's mean: bulk modulus 110 GPa, shear modulus 60.4 GPa, Young's modulus 153 GPa, Poisson's ratio 0.27."]}, "run_times": {"this_calculation": ["Our DFT code, revPBE relaxation in a fixed cell for the elastic constants, 5 runs (10 atoms, 200 k-points, spin-polarised): from 4 s (3 steps) to 44 s (4 steps) on 16 vCPUs, summing to 1.9 min."]}}